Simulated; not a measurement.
{"formula": "Y3ScZn4", "space_group": "R-3m", "property": "optical response and colour of a metal", "method": {"name": "r²SCAN", "program": "dft", "known_error": "In our tests on 21 metals, its reflectance near 633 nm missed the measured one by 4 percentage points in the median, but by 19 to 28 in copper, TiN and AuAl₂, and in an earlier test by 38 in VN."}, "notes": ["The spectrum is that of independent particles, without local fields or spin–orbit coupling. The free electrons' damping isn't calculated, but taken as 0.1 eV. The transitions between bands are smeared by 0.1 eV, and their lifetimes, which would smooth peaks and dips, are left out.", "A reflectance is a flat surface's at normal incidence, and the colour is that of its mirror reflection in daylight. They and ε are means over polarisations. The film is free-standing and has that mean ε, and the sunlight is AM1.5G. The sphere is far smaller than the wavelength, and a value for a range is a mean over photon energy. The dip is the lowest clear local minimum from 390 to 750 nm, and its place is only rough.", "The lowest plasmon is taken as the first energy at which ε₁ rises through zero with an ε₂ under 2, or under 5 if that zero is sharp. The strongest peak of energy loss can lie far higher. Over 8 eV ε₁ often grazes zero, so the plasmon can be many eV wide, and another zero could have counted. Its energy hasn't been tested against measurement."], "structure": {"cell": {"a": 4.961, "c": 24.379}, "sites": [["Y", "3a", 0, 0, 0], ["Y", "6c", 0, 0, 0.2474], ["Sc", "3b", 0, 0, 0.5], ["Zn", "6c", 0, 0, 0.1262], ["Zn", "6c", 0, 0, 0.3775]], "relaxed_in": "r²SCAN", "starting_structure": "a calculated one from the Alexandria database"}, "values": {"unscreened_plasma_energy_of_free_electrons_eV": 3.91, "least_unscreened_plasma_energy_over_polarisations_eV": 3.82, "polarisation_of_plasmon_and_onset": "none, as they are those of the mean ε", "lowest_plasmon_eV": 12.94, "interband_onset_eV": null, "reflectance_percent": {"450 nm": 47, "550 nm": 48, "633 nm": 50, "650 nm": 50}, "permittivity_at_633_nm": {"ε1": 2.1, "ε2": 18}, "dip_in_reflectance": {"wavelength_nm": 480, "reflectance_percent": 46}, "interband_ε2": {"0.5 eV": 15, "0.75 eV": 7.9, "1 eV": 12, "1.25 eV": 17, "1.5 eV": 19, "2 eV": 17, "3 eV": 14, "5 eV": 5.5}, "colour_CIELAB": {"L*": 75, "a*": 2, "b*": 2, "C*": 2}, "sunlight_absorbed_by_an_opaque_piece_percent": 48, "daylight_through_a_10_nm_film_percent": 28, "width_of_hyperbolic_range_eV": 0.0, "absorption_of_a_small_sphere_in_water_um2_per_um3": {"400 to 700 nm": 16, "700 to 1350 nm": 6.6}, "mean_interband_ε2_from_800_to_2500_nm": 14}, "ground_state": {"method": "r²SCAN", "program": "dft", "energy_above_hull_meV_per_atom": 15, "magnetic_order": "none"}, "notes_on_the_results": {"notes": ["The free electrons' plasma energy is 3.91 eV (3.8 across c and 4.1 along c). The mean ε₁ first rises through zero at 0.93 eV, but with an ε₂ of 12 that is too damped to count as a plasmon. The lowest zero that is sharp, or has little loss, is the plasmon at 12.94 eV.", "Up to 8 eV, the mean ε₂ of the transitions between bands has a local peak of 19 at 1.6 eV. It is already over 1 at 0.3 eV, the lowest energy that is looked at, so no onset is given. A clear window, in which it stays under 1 just above the plasmon, is looked for only where the plasmon lies under 5 eV.", "At 633 nm, depending on the polarisation, it reflects 49% across c and 51% along c, a contrast of 2 points.", "Between 0.5 and 5 eV, a small sphere of it in water absorbs with its most prominent peak at 0.88 eV, where its cross-section for each volume is 8.4 μm² per μm³ and ε is −3.8 + 11i for the polarisation that absorbs most. By 5 eV that cross-section has risen further, to 91. The sphere's plasmon needs ε₁ near −3.5 and a small ε₂.", "From 2.93 eV to 3.01 eV, ε₁ is negative for one polarisation and positive for another. But to count as hyperbolic it has to be larger in size than ε₂ in both, and no such range is 0.05 eV wide. Within that stretch it comes nearest at 2.97 eV, where ε is 0.42 + 15i across c and −0.30 + 14i along c."]}, "run_times": {"this_property": ["r²SCAN single point with independent-particle optics (8 atoms, 392 k-points, 117 bands, k·p interpolation between the k-points): 86 s on 4 vCPUs (AMD EPYC)."]}}